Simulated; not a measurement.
{"formula": "EuPuF6", "space_group": "Fm-3m", "property": "magnetic ground state among collinear orders", "method": {"name": "r²SCAN", "program": "dft", "known_error": "On compounds of Ce, Yb and the actinides in our tests, it told rightly whether a magnet has a net moment or is an antiferromagnet in 29 of 41, and gave moments to 30 of 43 that have no magnetic order."}, "notes": ["The moments are spins alone, and a site's is that within a sphere whose radius is about 0.4 of its atom's shortest bond.", "The values with spin–orbit coupling rest on a further run, with no atom moved and the spins started along c. All the others leave it out. A small change in an actinide's spin doesn't show that the coupling matters little.", "The polarisation is averaged over about 0.1 eV.", "r²SCAN can make the volume of a compound of divalent Eu 5% too small. It also binds trivalent Eu too weakly, by about 0.6 eV for each Eu atom beyond its usual error, in our test against measurement.", "A partly filled 5f shell has several states in r²SCAN, and a calculation can end in one that is up to 0.1 eV per atom above the lowest, with another gap and another ranking of the magnetic orders.", "The moments on plutonium are the spins alone, without the orbital moment, which opposes the spin and is usually as large or larger. The real moments on plutonium, and their order, may be quite different, or they may vanish.", "r²SCAN can give a metal moments that are too large, or that the real one lacks, and can choose the wrong order."], "caution": "Some of these results are doubtful; see the notes after them.", "structure": {"cell": {"a": 9.086}, "sites": [["Eu", "4a", 0, 0, 0], ["Pu", "4b", 0.5, 0.5, 0.5], ["F", "24e", 0.2551, 0, 0]], "relaxed_in": "r²SCAN", "starting_structure": "a calculated one from the Alexandria database"}, "values": {"magnetic_order": "ferromagnetic", "kind_of_order_is_decided_in_this_method": false, "net_moment_μB_per_formula_unit": 11.0, "magnetisation_T": 0.68, "site_moments_μB": {"Eu": 6.3, "Pu": 3.97}, "spin_polarisation_at_fermi_level_percent": 100, "whole_band_gap_of_the_insulating_spin_eV": 6.82, "with_spin_orbit": {"sizes_of_spin_moments_μB": {"Eu": 6.26, "Pu": 3.81}, "net_spin_moment_μB_per_formula_unit": 10.82}, "without_it_on_the_same_k_points": {"sizes_of_spin_moments_μB": {"Eu": 6.3, "Pu": 3.97}, "net_spin_moment_μB_per_formula_unit": 11.0}, "list_of_orders_from_another_structure_or_filling": [{"order": "parallel spins", "energy_meV_per_magnetic_atom": 0}, {"order": "spins opposed in all of the Pu–Pu pairs at 6.26 Å, half at 6.42 Å and 1/3 of the Eu–Pu pairs at 4.54 Å", "energy_meV_per_magnetic_atom": 3.2}, {"order": "spins opposed in none of the Pu–Pu pairs at 6.26 Å, half at 6.42 Å and 1/3 of the Eu–Pu pairs at 4.54 Å", "energy_meV_per_magnetic_atom": 3.3}, {"order": "Eu opposed to Pu (spins opposed in none of the Pu–Pu pairs at 6.26 Å, none at 6.42 Å and all of the Eu–Pu pairs at 4.54 Å)", "energy_meV_per_magnetic_atom": 40}]}, "ground_state": {"method": "r²SCAN", "program": "dft", "energy_above_hull_meV_per_atom": 112}, "notes_on_the_results": {"notes": ["By their coarse meshes of k-points, the list's energies can be several meV off.", "The runs in the list of orders had another structure, spin state or filling of the orbitals than the ground state, so their energies don't measure the coupling of its spins.", "Its Eu has a moment of about 6 μB, which marks it as trivalent, or nearly so. The real trivalent ion has no moment in its ground state, since its orbital moment, which is left out here, cancels its spin. r²SCAN also puts its one empty majority-spin 4f level at or just above the Fermi level, which closes any real gap or makes it far too narrow.", "The magnetic order is undecided, since the lowest states are too close to rank with confidence. One of them has opposed spins and no net moment, and the values are for another.", "This is the lowest state found from 12 collinear starts. The list's distances and energies, per Eu or Pu atom, are from rougher runs with fewer k-points, on one structure close to the final one. With the two compared states relaxed and with the full k-points, the best other state lies 3.1 meV per Eu or Pu atom higher. The list leaves out further states, from +6.6 up.", "Parallel spins gain 143 meV per Eu or Pu atom on leaving the crystal's symmetry, under which the electrons share a degenerate level's orbitals equally. That comes from filling some of those orbitals rather than others, together with the distortion, and mostly from the filling if the atoms hardly move.", "A distortion to a lower symmetry strains the crystal by up to 2.6% and shifts atoms by up to 0.03 Å, which is averaged out in the structure that is given. Before that averaging, Eu has 6 F (2 at 2.29 and 4 at 2.33 Å); Pu has 6 F (4 at 2.21 and 2 at 2.25 Å).", "It is a half-metal, with its gap in the minority spin. r²SCAN puts europium's filled 4f states too high, which often closes a gap, and then makes its magnetic order and spin polarisation unreliable. In that functional the crystal's electrons nearly fill whole bands, so the real one may well be a semiconductor. r²SCAN puts the filled 5f levels of plutonium too high and the empty ones too low, which can close a gap, and then makes its magnetic order and spin polarisation unreliable. Such salts are usually insulators, so the real crystal may well have a gap.", "Spin–orbit coupling takes the ground state's density of states at the Fermi level from 0.75 to 1.79 per eV per atom. So large a change may come from a sharp peak, and is then unreliable."]}}